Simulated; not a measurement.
{"formula": "C7H12Cl3CuNO", "space_group": "P-1", "property": "refractive index and optical absorption", "method": {"name": "r²SCAN+rVV10 by independent particles, moved to HSE06's gap, without excitons, local fields, phonons or spin–orbit coupling", "program": "dft", "known_error": "We have no test on magnets, and in our tests on 54 other crystals with direct gaps over 1.2 eV, it missed the refractive index measured below the gap by 3% on average."}, "notes": ["The onsets share the error of HSE06's gap. In our tests on nine magnetic oxides of copper, HSE06's gap was always wider than the measured one, by 1.4 eV on average.", "The remaining notes are on the crystal's structure and ground state.", "r²SCAN binds monovalent Cu in oxides too weakly against divalent Cu and the metal, by about 0.1 eV for each Cu atom in our test against measurement. So it makes Cu₂O unstable against CuO and Cu, though the real one is stable. r²SCAN binds monovalent Cu in halides too weakly against divalent Cu and the metal, by 0.3 to 0.5 eV for each Cu atom in our tests against measurement. So it makes the real CuCl, CuBr and CuI unstable, and halides with less Cu too stable.", "Without a U, the gap in r²SCAN+rVV10 of a compound with moments on an open d shell can be several times too narrow.", "r²SCAN+rVV10 can choose the wrong magnetic order, or give one to a crystal that really has none."], "caution": "Some of these results are doubtful; see the notes after them.", "values": {"refractive_index_at_long_wavelengths": 1.7, "electronic_permittivity": 2.9, "refractive_index_at_589_nm": 1.74, "refractive_index_at_589_nm_by_polarisation": {"at 46° from a": 1.56, "at 56° from a": 1.81, "at 32° from c": 1.84}, "birefringence_at_long_wavelengths": 0.247, "birefringence_at_589_nm": 0.28, "abbe_number": 23, "onset_of_direct_absorption_at_1_per_μm_eV": 3.44, "onset_above_band_gap_eV": 0.07, "onset_of_direct_absorption_at_10_per_μm_eV": 3.45, "direct_absorption_at_589_nm_per_μm": 0, "efficiency_of_an_ideal_solar_cell_0.5_μm_thick_by_direct_absorption_percent": 1.3}, "structure": {"cell": {"a": 8.521, "b": 8.73, "c": 8.755, "alpha": 60.28, "beta": 87.5, "gamma": 74.07}, "sites": [["N", "2i", 0.2244, 0.4269, 0.388], ["H", "2i", 0.0019, 0.9373, 0.1481], ["H", "2i", 0.0591, 0.7262, 0.6561], ["H", "2i", 0.0893, 0.9633, 0.7238], ["H", "2i", 0.0979, 0.8591, 0.3593], ["H", "2i", 0.0992, 0.328, 0.2054], ["H", "2i", 0.13, 0.1041, 0.392], ["H", "2i", 0.1633, 0.2335, 0.8728], ["H", "2i", 0.2454, 0.4765, 0.2571], ["H", "2i", 0.3218, 0.4618, 0.7307], ["H", "2i", 0.3568, 0.5833, 0.4062], ["H", "2i", 0.433, 0.0111, 0.1571], ["H", "2i", 0.4369, 0.0043, 0.3403], ["Cu", "2i", 0.4237, 0.7546, 0.873], ["C", "2i", 0.0204, 0.0923, 0.7182], ["C", "2i", 0.0734, 0.2512, 0.3416], ["C", "2i", 0.1141, 0.2304, 0.6368], ["C", "2i", 0.1382, 0.3038, 0.4576], ["C", "2i", 0.1807, 0.289, 0.7337], ["C", "2i", 0.27, 0.4158, 0.656], ["C", "2i", 0.2909, 0.4836, 0.4801], ["O", "2i", 0.4305, 0.0859, 0.212], ["Cl", "2i", 0.2891, 0.5382, 0.9879], ["Cl", "2i", 0.359, 0.8338, 0.083], ["Cl", "2i", 0.3871, 0.802, 0.5945]], "relaxed_in": "r²SCAN+rVV10", "starting_structure": "a measured one from the Crystallography Open Database"}, "ground_state": {"method": "r²SCAN+rVV10", "program": "dft", "energy_above_hull_meV_per_atom": 101, "magnetic_order": "antiferromagnetic"}, "notes_on_the_results": {"notes": ["Every transition is moved up by 1.88 eV, which makes the least direct gap 3.44 eV, as in HSE06. The band gap in HSE06 is 3.37 eV, and without phonons nothing is absorbed between the two.", "The transition across r²SCAN+rVV10's least direct gap is weak: its Kane energy 2|p|²/m is 0.08 eV, as a mean over polarisations. That is summed over the 2 transitions within about 0.03 eV of the lowest. The first transition at that point whose mean Kane energy is 1 eV or more lies 2.57 eV higher. But absorption is strong just above that gap, so the transition across the least direct gap doesn't describe the edge.", "The polarisations' onsets lie close together: their spread, from where one reaches 1 per μm to where all do, is 0.05 eV.", "Up to 10 eV, the mean ε₂, smoothed by 0.1 eV, has 5 peaks, of which the lowest in energy and the most prominent are 1.0 at 3.5 eV, 2.9 at 6.0 eV, 2.1 at 7.4 eV and 2.3 at 8.3 eV.", "The shift exceeds the gap that it corrects, so the strength of the absorption near the edge is uncertain. Where that absorption is strong, the index is uncertain too, even at long wavelengths. In a magnet one shift for all transitions is crude, and those within an ion's own shell, which colour many such crystals, are missing. Local fields, which are strong in a molecule or a molecular ion, would lower the index most along its bonds, and can halve the birefringence, though they hardly changed a carbonate's."]}, "run_times": {"this_property": ["HSE06 single point with band energies (100 atoms, 4 k-points, bands at 5 k-points, spin-polarised): 1.8 min on 32 vCPUs (Intel Xeon).", "r²SCAN+rVV10 single point with independent-particle optics (100 atoms, 48 k-points, 434 bands, k·p interpolation between the k-points, spin-polarised): 3.5 min on 16 vCPUs (AMD EPYC).", "r²SCAN+rVV10 single point with independent-particle optics (100 atoms, 48 k-points, 1 k-point for the optics, 131 empty bands, spin-polarised): 3.7 min on 16 vCPUs (AMD EPYC).", "Together these used 2.8 vCPU-hours."]}}